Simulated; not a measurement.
{"formula": "V2Co2Zn", "space_group": "P4/mbm", "property": "magnetocrystalline anisotropy and orbital moments", "method": {"name": "r²SCAN with spin–orbit coupling, in the projected form, by second variation, summed by tetrahedra, without the spins' canting", "program": "dft", "known_error": "On 20 ferromagnetic metals in our tests, given their measured structures and orders, it had the measured easy direction for 16 and the anisotropy constant within a factor of two for 10, but another order can reverse its sign. r²SCAN has no unique form for spins that can tilt. On 60 random magnets with small cells, in the DFT code but with smearing, older PAW data and coarser k-meshes, the spin–orbit part in its multicollinear form, which we trust less, differed from the projected form's by a median of 21%, and had the other sign for 6."}, "notes": ["The anisotropy is for 0 K, and includes the dipolar energy. We haven't tested the orbital moments against measurements.", "The remaining notes are on the crystal's structure and ground state.", "r²SCAN puts the magnetic metals Cr, Fe and Co too low in energy beside many of their compounds, so one that has been made can seem unstable, most of all where that element is among its competing phases.", "r²SCAN can give a metal moments that are too large, or that the real one lacks, and can choose the wrong order."], "values": {"anisotropy_constant_MJ_per_m3": 0.31, "anisotropy_energy_meV_per_magnetic_atom": 0.059, "easy_axis": "c", "direction_is_clear_of_the_k_point_error": true, "orbital_moments_μB": {"spins along c": {"V": 0.005, "Co": 0.03}, "spins along a": {"V": 0.002, "Co": 0.029}}}, "structure": {"cell": {"a": 6.669, "c": 2.754}, "sites": [["V", "4g", 0.1678, 0.6678, 0], ["Co", "4h", 0.3697, 0.8697, 0.5], ["Zn", "2b", 0, 0, 0.5]], "relaxed_in": "r²SCAN", "starting_structure": "a calculated one from the Alexandria database"}, "ground_state": {"method": "r²SCAN", "program": "dft", "energy_above_hull_meV_per_atom": 128, "magnetic_order": "antiferromagnetic"}, "notes_on_the_results": {"notes": ["In the calculated order, spins are parallel out to 2.75 Å, and opposed in 2/3 of the Co–Co pairs at 3.69 Å and in all at 4.61 Å. The real crystal's pattern can be another.", "Spin–orbit coupling is added to the collinear state by second variation. In r²SCAN the spin moments within atomic spheres are V ±0.14, Co ±0.81 μB.", "The easy axis is c. Spins at right angles to it, along a, cost 0.059 meV per magnetic atom more, so K = 0.310 MJ/m³, to within about 0.006 from the k-points and how they are summed.", "In meV per magnetic atom, the energy along a less that along c is made of +0.056 from spin–orbit coupling in second variation with smearing, −0.002 from removing the smearing and +0.005 from the dipolar fields between the atoms (without a sample's shape). Half the change in each element's spin–orbit energy is V +0.003, Co +0.049, Zn +0.002. That splits what two elements cause together equally between them, and would add up to the first part if second order were exact.", "Orbital moments are means over a site's atoms, projected on orthogonalised (Löwdin) atomic orbitals, in second variation, and positive where parallel to the atom's spin.", "The dipolar part is summed over the spin density of the run without spin–orbit coupling. It leaves out each atom's field on itself, taking an atom to be all the points that lie nearest to it.", "In its projected form, r²SCAN sees the spin density only along the direction that is being tested, so a tilt of the spins away from that direction has no exchange field. Symmetry lets the spins cant when they lie along some of these directions. The projected form leaves out the energy of that canting, which can exceed the whole anisotropy, and reverse its sign.", "The finest k-mesh has 2,592 points. The directions' energies are summed on it by tetrahedra, which have no smearing but converge more slowly with the k-mesh. The density, the spin and orbital moments and the elements' shares have a Gaussian smearing of 0.1 eV. The PAW data and the cutoff, of 561 eV, are the defaults of the DFT code."]}, "run_times": {"this_property": ["r²SCAN single point (10 atoms, 324 k-points, spin-polarised): 53 s on 4 vCPUs (Intel Xeon).", "NumPy and SciPy, dipolar sum over the spin density: 8 s on 4 vCPUs (Intel Xeon).", "r²SCAN single point with force-theorem magnetic anisotropy, continued from the converged state (10 atoms, 324 k-points, 2,592-point k-mesh for the non-self-consistent bands, spin-polarised): 8.9 min on 4 vCPUs (Intel Xeon).", "Together these used 40 vCPU-minutes."]}}